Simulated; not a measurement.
{"formula": "MgRh3In3", "space_group": "R-3m", "property": "orbital make-up of the electronic states", "method": {"name": "r²SCAN, with Löwdin's projections of the states", "program": "our DFT code", "known_error": "In our tests on 61 crystals, our DFT code and VASP agreed within 0.05 eV on a centre and 1 point on a share nine times in ten, but another choice of orbitals often changes a share by 10 to 60% of itself, and typically moves a centre by 0.1 eV, or by 0.3 for an early metal's d and 0.7 for a metal's p."}, "notes": ["Our DFT code projects the states on free atoms' orbitals, made orthogonal by Löwdin's method, and our own script averages over energy, so counts and shares are approximate.", "A shell's centre is the mean energy of the middle 80% of its filled states, over all its element's atoms, and its marks are the means around their 10% and 90% points. Its count includes its share of the bonds, so a formally empty shell has one too.", "Energies are from the Fermi level, and states are counted down to −12 eV, or −17 for In 5s and In 5p. A shell may have gaps between its marks, so its centre is a mean and needn't be a level. Weight in a distant band can pull a mark far out, and the centre too.", "Densities of states are of both spins, and are converged to about 5%, except beside narrow peaks and in dips. Those at the Fermi level are averaged over about 0.1 eV, so beside a steep edge they take in its tail.", "The rest of the states lies in shells that aren't named, such as most elements' outer s, or in no orbital, as between the atoms. Most metals' empty p shells aren't projected on, so their neighbours' counts and shares take in part of that weight.", "These states are calculated without spin–orbit coupling, which would split In 5p."], "caution": "The crystal's structure or ground state is in some doubt; see the notes after the results.", "values": {"filled_shells": {"Rh 4d": {"electrons_per_atom": 8.6, "centre_eV": -2.49, "lower_mark_eV": -4.2, "upper_mark_eV": -1.3}, "In 5s": {"electrons_per_atom": 1.1, "centre_eV": -6.53, "lower_mark_eV": -8.6, "upper_mark_eV": -3.5}, "In 5p": {"electrons_per_atom": 2.1, "centre_eV": -3.63, "lower_mark_eV": -7.1, "upper_mark_eV": -0.9}}, "states_at_the_fermi_level_per_eV_per_atom": 0.4, "mean_states_per_eV_per_atom_in_ranges_from_the_fermi_level": {"−1.5 to 0 eV": 0.45, "−0.3 to 0 eV": 0.44, "0 to 0.3 eV": 0.44, "0 to 1.5 eV": 0.42}, "shares_at_the_fermi_level_percent": {"Rh 4d": 54, "In 5p": 34, "In 5s": 4, "the rest": 8}, "states_at_the_fermi_level_per_eV_per_atom_of_its_element": {"Rh 4d": 0.5, "In 5s": 0.035, "In 5p": 0.31}}, "structure": {"cell": {"a": 8.947, "c": 5.457}, "sites": [["Mg", "3a", 0, 0, 0], ["Rh", "9d", 0.5, 0, 0.5], ["In", "9e", 0.5, 0, 0]], "relaxed_in": "r²SCAN", "starting_structure": "a calculated one from the Alexandria database"}, "ground_state": {"method": "r²SCAN", "program": "our DFT code", "energy_above_hull_meV_per_atom": 17, "magnetic_order": "ferromagnetic"}, "notes_on_the_results": {"notes": ["Within 1.5 eV of the Fermi level the density of states, per eV and atom and averaged over about 0.1 eV, is highest (1.71) at the lower end of that range. Within 1.5 eV of the Fermi level it is lowest (0.21) at −0.60 eV.", "The remaining notes are on the crystal's structure and ground state.", "DFT often gives a metal weak moments that the real one lacks, so this one's may not be real."]}, "run_times": {"this_property": ["Our DFT code, r²SCAN single point with density of states (7 atoms, 8×8×8 k-mesh, 15×15×15 k-mesh for the density of states, spin-polarised): 38 s on 16 vCPUs (AMD EPYC)."]}}